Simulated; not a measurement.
{"formula": "InSnF3", "space_group": "Cm", "property": "Bader charges", "method": {"name": "r²SCAN+rVV10, with Bader's analysis of the density", "program": "our DFT code", "known_error": "In our tests on over 100 crystals, our DFT code's and VASP's mean charges of an element differed by 0.01 e in the median, and by about 0.3 e at most, in perchlorates, where our DFT code's match a calculation with all the electrons."}, "notes": ["A Bader charge is not an oxidation state: in a salt it's usually smaller, and in an alloy it also counts how the atoms share the space.", "Our own script averages the atoms' charges, and gives any maximum of the density on a bond between two like atoms of a non-metal or metalloid to those atoms.", "The values leave out spin–orbit coupling.", "The remaining notes are on the crystal's structure and ground state.", "The gap of a halide in r²SCAN+rVV10 is typically 25 to 35% too narrow, by our tests."], "structure": {"cell": {"a": 8.89, "b": 4.154, "c": 6.189, "beta": 122.66}, "sites": [["In", "2a", 0, 0, 0], ["Sn", "2a", 0.4859, 0, 0.4767], ["F", "2a", 0.0701, 0, 0.64], ["F", "2a", 0.5484, 0, 0.8588], ["F", "2a", 0.7519, 0, 0.5947]], "relaxed_in": "r²SCAN+rVV10", "starting_structure": "a calculated one, made by putting other elements into a structure from the Materials Project or the Crystallography Open Database and relaxing it with the learned potential PET-OMat"}, "values": {"mean_charges_e": {"In": 0.9, "Sn": 1.51, "F": -0.8}, "mean_basin_volumes_Å3": {"In": 28.1, "Sn": 24.2, "F": 14.6}}, "ground_state": {"method": "r²SCAN+rVV10", "program": "our DFT code", "energy_above_hull_meV_per_atom": 97, "magnetic_order": "none"}, "notes_on_the_results": {"notes": ["The remaining notes are on the crystal's structure and ground state.", "The crystal's relaxation began in space group P1 with 5 atoms in the primitive cell, and ended within 0.03 Å of the higher symmetry of space group Cm."]}, "run_times": {"this_property": ["Our DFT code, r²SCAN+rVV10 single point with Bader charges (5 atoms, 432 k-points): 32 s on 4 vCPUs (AMD EPYC)."]}}